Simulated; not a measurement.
{"formula": "ZnWO4", "space_group": "P2/c", "property": "elastic stiffness", "method": {"name": "r²SCAN, from the stresses under strains of about 1% with the atoms relaxed, at 0 K", "program": "dft", "known_error": "In our tests of r²SCAN on semiconductors and insulators without moments, the bulk modulus was typically 6% from the measured one (167 crystals), and the shear modulus 4%, mostly too high (57)."}, "notes": ["The constants are the independent ones, in Voigt's notation, with x along a and y in the plane of a and b.", "The first three moduli are a polycrystal's, as Hill's means of Reuss's and Voigt's bounds, and they give the sound speeds and the Debye temperature. The hydrostatic bulk modulus is a single crystal's, in the limit of zero pressure. The minimum conductivity is Cahill's estimate of what vibrations alone would carry in the same solid fully disordered, at high temperature, and isn't the crystal's.", "An elastically stable crystal can still have unstable vibrations.", "The values leave out spin–orbit coupling.", "The remaining notes are on the crystal's structure and ground state.", "In a wide-gap oxide of Ti, V, Nb, Ta, Mo or W, the gap in r²SCAN is typically 0 to 15% below the measured edge of absorption, by our tests."], "caution": "The crystal's structure or ground state is in some doubt; see the notes after the results.", "values": {"bulk_modulus_GPa": 161, "shear_modulus_GPa": 55.3, "young_modulus_GPa": 149, "poisson_ratio": 0.35, "elastically_stable": true, "elastic_constants_GPa": {"C11": 243, "C12": 111, "C13": 125, "C22": 215, "C23": 120, "C33": 301, "C44": 66.9, "C55": 73.1, "C66": 26.0, "C15": 13.2, "C25": 12.2, "C35": 8.3, "C46": -5.4}, "density_g_per_cm3": 7.91, "hydrostatic_bulk_modulus_GPa": 158, "bulk_modulus_bounds_GPa": [158, 164], "shear_modulus_bounds_GPa": [50.6, 60.1], "universal_anisotropy_index": 0.97, "bulk_over_shear_modulus": 2.9, "young_moduli_along_x_y_z_GPa": [169, 147, 213], "linear_compressibilities_along_x_y_z_per_TPa": [2.2, 2.84, 1.3], "longitudinal_sound_speed_km_per_s": 5.44, "transverse_sound_speed_km_per_s": 2.64, "mean_sound_speed_km_per_s": 2.97, "debye_temperature_K": 398, "minimum_lattice_thermal_conductivity_W_per_m_K": 1.2}, "measured": ["The measured bulk modulus is 145 ± 6 GPa, by high-pressure x-ray diffraction, on a powder (Ruiz-Fuertes et al., arXiv:0911.5609, 2009).", "Crystals usually soften as they warm, so a modulus that is measured at room temperature tends to lie below the true one at 0 K.", "Measured: bulk modulus 145 GPa (wolframite, powder, high-pressure x-ray diffraction).", "Measured: bulk modulus 145 GPa (wolframite).", "Measured: density 7.87 g/cm³.", "Measured: density 7.872 g/cm³ (sanmartinite (wolframite type), 298 K, X-ray density, X-ray diffraction)."], "structure": {"cell": {"a": 4.675, "b": 5.725, "c": 4.912, "beta": 90.57}, "sites": [["Zn", "2e", 0, 0.1797, 0.25], ["W", "2f", 0.5, 0.683, 0.25], ["O", "4g", 0.2438, 0.124, 0.5969], ["O", "4g", 0.2832, 0.394, 0.0635]], "relaxed_in": "r²SCAN", "starting_structure": "a measured one from the Crystallography Open Database"}, "ground_state": {"method": "r²SCAN", "program": "dft", "energy_above_hull_meV_per_atom": 0, "magnetic_order": "none"}, "notes_on_the_results": {"notes": ["The remaining notes are on the crystal's structure and ground state.", "Learned potentials relaxed some other structures of this formula and put them higher, and DFT didn't calculate them, so one may still be lower."]}, "run_times": {"this_property": ["r²SCAN relaxation in a fixed cell for the elastic constants, 9 runs (12 atoms, 150 k-points): from 18 s to 43 s (both of those: 6 steps) on 16 vCPUs (Intel Xeon), summing to 4.2 min."]}}